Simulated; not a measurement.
{"formula": "C19H3Cl9N2S2", "space_group": "P-1", "property": "orbital make-up of the electronic states", "method": {"name": "r²SCAN+rVV10, with Löwdin's projections of the states", "program": "our DFT code", "known_error": "In our tests on 61 crystals, our DFT code and VASP agreed within 0.05 eV on a centre and 1 point on a share nine times in ten, but another choice of orbitals often changes a share by 10 to 60% of itself, and typically moves a centre by 0.1 eV, or by 0.3 for an early metal's d and 0.7 for a metal's p."}, "notes": ["Our DFT code projects the states on free atoms' orbitals, made orthogonal by Löwdin's method, and our own script averages over energy, so counts and shares are approximate.", "A shell's centre is the mean energy of the middle 80% of its filled states, over all its element's atoms, and its marks are the means around their 10% and 90% points. Its count includes its share of the bonds, so a formally empty shell has one too.", "What a shell has below the lowest energy that is counted, as in the 2s bands of N, O and F, is left out, so its count can be short.", "Energies are from the valence-band top, and states are counted down to −12 eV. A shell may have gaps between its marks, so its centre is a mean and needn't be a level. Weight in a distant band can pull a mark far out, and the centre too.", "The shares of the highest filled and the lowest empty state are means over any states that are degenerate with them. Those within 0.3 eV can differ, since a flatter band nearby can outweigh that state.", "The rest of the states lies in shells that aren't named, such as most elements' outer s, or in no orbital, as between the atoms."], "caution": "The crystal's structure or ground state is in some doubt; see the notes after the results.", "structure": {"cell": {"a": 8.229, "b": 11.132, "c": 11.815, "alpha": 87.88, "beta": 78.17, "gamma": 84.91}, "sites": [["C", "2i", 0.0078, 0.0352, 0.1564], ["C", "2i", 0.1193, 0.8866, 0.8903], ["C", "2i", 0.2069, 0.4581, 0.5375], ["C", "2i", 0.2215, 0.6888, 0.5125], ["C", "2i", 0.2388, 0.4443, 0.976], ["C", "2i", 0.2448, 0.9319, 0.215], ["C", "2i", 0.27, 0.3456, 0.4922], ["C", "2i", 0.2652, 0.566, 0.4803], ["C", "2i", 0.2859, 0.7822, 0.4401], ["C", "2i", 0.2924, 0.5586, 0.9836], ["C", "2i", 0.3063, 0.3724, 0.88], ["C", "2i", 0.3808, 0.5487, 0.3753], ["C", "2i", 0.3853, 0.333, 0.3849], ["C", "2i", 0.398, 0.7609, 0.3322], ["C", "2i", 0.4056, 0.6064, 0.891], ["C", "2i", 0.4306, 0.4358, 0.321], ["C", "2i", 0.431, 0.415, 0.7938], ["C", "2i", 0.4571, 0.6427, 0.3052], ["C", "2i", 0.4636, 0.539, 0.7914], ["H", "2i", 0.0716, 0.8553, 0.9785], ["H", "2i", 0.1617, 0.8072, 0.8372], ["H", "2i", 0.2262, 0.9382, 0.8889], ["N", "2i", 0.0219, 0.0677, 0.7908], ["N", "2i", 0.1124, 0.8723, 0.2419], ["S", "2i", 0.2126, 0.0695, 0.146], ["S", "2i", 0.4451, 0.8824, 0.2334], ["Cl", "2i", 0.0604, 0.4585, 0.6637], ["Cl", "2i", 0.0855, 0.7293, 0.6387], ["Cl", "2i", 0.0944, 0.3898, 0.0872], ["Cl", "2i", 0.2061, 0.2182, 0.5673], ["Cl", "2i", 0.2174, 0.2424, 0.8645], ["Cl", "2i", 0.2146, 0.6431, 0.1036], ["Cl", "2i", 0.2295, 0.9284, 0.4818], ["Cl", "2i", 0.4719, 0.191, 0.3473], ["Cl", "2i", 0.4856, 0.7389, 0.9123]], "relaxed_in": "r²SCAN+rVV10", "starting_structure": "a measured one from the Crystallography Open Database"}, "values": {"filled_shells": {"C 2p": {"electrons_per_atom": 2.5, "centre_eV": -5.55, "lower_mark_eV": -9.8, "upper_mark_eV": -1.3}, "H 1s": {"electrons_per_atom": 0.6, "centre_eV": -5.15, "lower_mark_eV": -7.9, "upper_mark_eV": -3.3}, "N 2p": {"electrons_per_atom": 3.3, "centre_eV": -3.92, "lower_mark_eV": -9.8, "upper_mark_eV": -1.0}, "S 3p": {"electrons_per_atom": 3.8, "centre_eV": -3.64, "lower_mark_eV": -8.0, "upper_mark_eV": -0.7}, "Cl 3p": {"electrons_per_atom": 5.0, "centre_eV": -3.61, "lower_mark_eV": -7.0, "upper_mark_eV": -1.5}}, "shares_within_0.3_eV_of_the_valence_band_top_percent": {"C 2p": 50, "Cl 3p": 23, "S 3p": 18, "N 2p": 6, "the rest": 1}, "shares_within_0.3_eV_of_the_conduction_band_bottom_percent": {"C 2p": 84, "Cl 3p": 10, "S 3p": 1, "the rest": 5}, "shares_of_the_highest_filled_state_percent": {"C 2p": 51, "Cl 3p": 24, "S 3p": 17, "N 2p": 6, "the rest": 1}, "shares_of_the_lowest_empty_state_percent": {"C 2p": 84, "Cl 3p": 10, "S 3p": 1, "the rest": 5}}, "ground_state": {"method": "r²SCAN+rVV10", "program": "our DFT code", "energy_above_hull_meV_per_atom": 239, "magnetic_order": "none"}, "notes_on_the_results": {"notes": ["The remaining notes are on the crystal's structure and ground state.", "In our tests on crystals of molecules, so narrow a gap in r²SCAN+rVV10 was typically 25 to 40% narrower than HSE06's, which may itself be too narrow."]}, "run_times": {"this_property": ["Our DFT code, r²SCAN+rVV10 single point with density of states (70 atoms, 3×3×3 k-mesh, 175-point k-mesh for the density of states): 3.8 min on 16 vCPUs (AMD EPYC)."]}}